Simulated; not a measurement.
{"formula": "YTa2B6", "space_group": "P6/mmm", "property": "electric field gradients and quadrupole couplings", "method": {"name": "r²SCAN", "program": "dft", "known_error": "In our tests on 74 crystals, 83 quadrupole couplings of various elements lay typically 10% from the measured ones, and within 25% four times in five, though small ones can be far off."}, "notes": ["The gradients are for atoms at rest. Vzz is the tensor's principal value of largest size. A coupling is the size of eQVzz/h, for the isotope's tabulated quadrupole moment Q (Stone, IAEA, INDC(NDS)-0833, 2021).", "Spin–orbit coupling is left out, which can move the gradients at and beside Ta. In our tests it moved some heavy elements' by next to nothing, and Bi's in Bi₂Se₃ by over half."], "caution": "Some of these results are doubtful; see the notes after them.", "values": {"sites": {"Y": {"Vzz_1e21_V_per_m2": 1.69, "asymmetry": 0.0}, "Ta": {"Vzz_1e21_V_per_m2": 13.0, "asymmetry": 0.0, "isotope": "181Ta", "quadrupole_coupling_size_MHz": 996, "highest_NQR_line_MHz": 213}, "B": {"Vzz_1e21_V_per_m2": -0.41, "asymmetry": 0.25, "Vzz_axis": "at right angles to c (towards a neighbouring B)", "isotope": "11B", "quadrupole_coupling_size_MHz": 0.398, "highest_NQR_line_MHz": 0.201}}}, "structure": {"cell": {"a": 5.441, "c": 3.47}, "sites": [["Y", "1a", 0, 0, 0], ["Ta", "2c", "1/3", "2/3", 0], ["B", "6k", 0.3392, 0, 0.5]], "relaxed_in": "r²SCAN", "starting_structure": "a calculated one from the Alexandria database"}, "ground_state": {"method": "r²SCAN", "program": "dft", "energy_above_hull_meV_per_atom": 73, "magnetic_order": "none"}, "notes_on_the_results": {"notes": ["By Löwdin's projections, B's p orbital along the axis of Vzz holds 0.86 electrons, and the two across it 0.87 each on average. These counts move charge from anions to cations, so they compare only between sites with like neighbours, and to about 0.03 electron. In our tests an imbalance of under 0.2 electron followed the gradient poorly.", "At Y and Ta, a coarser mesh of k-points may change the gradient by up to a quarter, or by 0.04 × 10²¹ V/m² where it is small."]}, "run_times": {"this_property": ["r²SCAN single point with electric field gradients (9 atoms, 5,400 k-points): 7 s on 16 vCPUs (AMD EPYC).", "r²SCAN single point with electric field gradients (9 atoms, 2,592 k-points): 15 s on 4 vCPUs (AMD EPYC).", "r²SCAN single point (9 atoms, 1,134 k-points): 10 s on 4 vCPUs (AMD EPYC).", "Together these used 3.5 vCPU-minutes."]}}